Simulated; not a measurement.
{"formula": "La5Al9", "space_group": "R-3m", "property": "magnetic ground state among collinear orders", "method": {"name": "r²SCAN", "program": "dft", "known_error": "On metals with no moment on V to Ni or in an f shell in our tests, it told rightly whether a magnet has a net moment or is an antiferromagnet in 4 of 7, gave moments to 7 of 18 that have no magnetic order, and made weak magnets' moments several times too large. Its competing phases and elements may have used any of our builds. Put on one zero, their energies agreed within 0.13 meV per atom in nine of ten, but about one magnetic run in fifty ended in another state."}, "notes": ["The moments are spins alone, and a site's is that within a sphere whose radius is about 0.4 of its atom's shortest bond.", "A label such as La1 counts that element's sites, in the structure's order."], "caution": "Some of these results are doubtful; see the notes after them.", "structure": {"cell": {"a": 5.719, "c": 35.007}, "sites": [["La", "3a", 0, 0, 0], ["La", "6c", 0, 0, 0.1842], ["La", "6c", 0, 0, 0.2837], ["Al", "3b", 0, 0, 0.5], ["Al", "6c", 0, 0, 0.3721], ["Al", "18h", 0.1618, 0.8382, 0.0995]], "relaxed_in": "r²SCAN", "starting_structure": "a calculated one, made by putting other elements into a structure from the Materials Project or the Crystallography Open Database and relaxing it with the learned potential PET-OMat"}, "values": {"magnetic_order": "ferromagnetic", "kind_of_order_is_decided_in_this_method": false, "net_moment_μB_per_formula_unit": 0.64, "magnetisation_T": 0.023, "site_moments_μB": {"La1": 0.16, "La3": 0.05}, "spin_polarisation_at_fermi_level_percent": -14, "list_of_orders": [{"order": "parallel spins", "energy_meV_per_magnetic_atom": 0}, {"order": "spins opposed in none of the La1–La1 pairs at 5.72 Å and all at 12.13 Å", "energy_meV_per_magnetic_atom": 3.4}, {"order": "no moments", "energy_meV_per_magnetic_atom": 4.1}, {"order": "spins opposed in 2/3 of the La1–La1 pairs at 5.72 Å and 1/3 at 12.13 Å", "energy_meV_per_magnetic_atom": 5.6}]}, "ground_state": {"method": "r²SCAN", "program": "dft", "energy_above_hull_meV_per_atom": 18}, "notes_on_the_results": {"notes": ["By their coarse meshes of k-points, the list's energies can be several meV off.", "The polarisation is averaged over about 0.1 eV, and is negative since it favours the minority spin.", "The magnetic order is undecided, since the lowest states are too close to rank with confidence. One of them has opposed spins and no net moment, and the values are for another. DFT often gives a metal weak moments that the real one lacks, so this one's may not be real.", "No state is clearly lower than this one, of those found from five collinear starts. The list's distances and energies, per magnetic atom, are from rougher runs with fewer k-points, on the structure relaxed from parallel spins. With the full k-points, and relaxed only where that promised a gain, the best other state lies 2.6 meV per magnetic atom higher. Most of the moment lies outside the spheres of the atoms that count as magnetic, so these energies aren't couplings between those atoms' spins. One rougher run, whose opposed spins are slight within the atomic spheres, ended 2.3 meV per magnetic atom above parallel spins, and isn't counted among the other states. The atoms that count as magnetic here are 1/5 of the La."]}}